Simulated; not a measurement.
{"formula": "CsGdNb6Cl18", "space_group": "R3", "property": "Mössbauer parameters", "of": {"nucleus": "155Gd"}, "method": {"name": "r²SCAN+rVV10", "program": "dft", "known_error": "In our tests its isomer shifts missed 17 measured ones by 0.02 mm/s on average, of a range of 0.7."}, "notes": ["The parameters are for atoms at rest. Velocities are for the γ ray of 86.5 keV. The coupling is eQVzz, for the ground level's tabulated quadrupole moment Q of +1270 mb (Stone, IAEA, INDC(NDS)-0833, 2021).", "The isomer shift is against a source in SmPd₃, from the density at the nucleus by a straight line that is fitted to the measured shifts of 17 sites. Thirteen of those sites are in closely related silicides, and none is in an oxide. In our tests on three metals, Vzz was 0.4 to 1.6 times the measured one.", "Spin–orbit coupling is left out, which can move the gradients at and beside Gd. In our tests it moved some heavy elements' by next to nothing, and Bi's in Bi₂Se₃ by over half.", "The gradients are those of the magnetic state, whose order, uneven filling of the orbitals or slight distortion can give a site a gradient or an asymmetry that the structure's symmetry forbids.", "The remaining notes are on the crystal's structure and ground state.", "The gap of a halide in r²SCAN+rVV10 is typically 25 to 35% too narrow, by our tests.", "r²SCAN+rVV10 can choose the wrong magnetic order, or give one to a crystal that really has none."], "caution": "The crystal's structure or ground state is in some doubt; see the notes after the results.", "values": {"sites": {"Gd": {"isomer_shift_mm_per_s": 0.54, "quadrupole_coupling_mm_per_s": -0.82, "Vzz_1e21_V_per_m2": -1.86, "asymmetry": 0, "Vzz_axis": "along c"}}}, "structure": {"cell": {"a": 9.343, "c": 25.647}, "sites": [["Cs", "3a", 0, 0, -0.003], ["Gd", "3a", 0, 0, 0.2725], ["Nb", "9b", 0.04, 0.1964, 0.8206], ["Nb", "9b", 0.1784, 0.7085, 0.3949], ["Cl", "9b", 0.0277, 0.2478, 0.2142], ["Cl", "9b", 0.0544, 0.2504, 0.4414], ["Cl", "9b", 0.0481, 0.2303, 0.6644], ["Cl", "9b", 0.1163, 0.6948, 0.0015], ["Cl", "9b", 0.1358, 0.7196, 0.7745], ["Cl", "9b", 0.1461, 0.7149, 0.5498]], "relaxed_in": "r²SCAN+rVV10", "starting_structure": "a guess, made by putting other elements into another crystal's structure, and relaxing or resizing it with learned potentials"}, "ground_state": {"method": "r²SCAN+rVV10", "program": "dft", "energy_above_hull_meV_per_atom": 0, "magnetic_order": "ferromagnetic", "kind_of_order_is_decided_in_this_method": false}, "notes_on_the_results": {"notes": ["No hyperfine field is given, since in our tests at Eu and Gd its contact part was 3 to 8 times the whole measured field.", "The remaining notes are on the crystal's structure and ground state.", "The magnetic order is undecided, since the lowest states are too close to rank with confidence. The spins lie 9.3 Å or more apart and hardly couple, so they would be paramagnetic at all but the lowest temperatures."]}, "run_times": {"this_property": ["r²SCAN+rVV10 single point with electric field gradients (26 atoms, 4×4×4 k-mesh, spin-polarised): 2.5 min on 16 vCPUs (AMD EPYC)."]}}